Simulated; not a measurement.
{"formula": "K2CdNp3O12", "space_group": "C2/m", "property": "band gap", "method": {"name": "HSE06, without phonons or spin–orbit coupling", "program": "dft", "known_error": "We have no test on such magnets, and in our tests on four magnetic dioxides of actinides HSE06 missed the measured gap by 0.3 eV on average."}, "notes": ["Whether the gap is direct is judged in the zone of the magnetic cell, which is twice as large as the crystal's primitive cell and folds its bands.", "HSE06 with spin–orbit coupling isn't set up here for magnets.", "Spin–orbit coupling, which is left out, splits a partly filled f shell, and may change this gap markedly.", "The remaining notes are on the crystal's structure and ground state.", "A partly filled 5f shell has several states in r²SCAN, and a calculation can end in one that is up to 0.1 eV per atom above the lowest, with another gap and another ranking of the magnetic orders. An order of the 5f electrons can distort a crystal far more here than it really does: in our tests it strained a cubic one by 3.5%.", "The ground state's moments on neptunium are the spins alone, without the orbital moments that spin–orbit coupling brings. The real moments on neptunium, and their order, may be quite different, or they may vanish.", "r²SCAN puts the filled 5f levels of neptunium too high and the empty ones too low, so the real gap may be much wider than r²SCAN's, as it was by 1.5 to 2 eV in our tests of three dioxides.", "The ground state's band edges weren't searched for again with spin–orbit coupling, so its gap with that may be too wide. The ground state's two gaps alone don't show whether spin–orbit coupling has inverted the bands.", "r²SCAN can choose the wrong magnetic order, or give one to a crystal that really has none."], "caution": "The crystal's structure or ground state is in some doubt; see the notes after the results.", "structure": {"cell": {"a": 13.118, "b": 7.98, "c": 7.558, "beta": 121.93}, "sites": [["K", "4i", 0.3209, 0, 0.4703], ["Cd", "2a", 0, 0, 0], ["Np", "2c", 0, 0, 0.5], ["Np", "4e", 0.25, 0.25, 0], ["O", "4i", 0.0741, 0, 0.345], ["O", "4i", 0.3097, 0, 0.0695], ["O", "8j", 0.1215, 0.1966, 0.6948], ["O", "8j", 0.1439, 0.1984, 0.086]], "relaxed_in": "r²SCAN", "starting_structure": "a calculated one from the Alexandria database"}, "values": {"band_gap_eV": 2.91, "gap_type": "direct", "least_direct_gap_eV": 2.91, "band_gap_with_spin_orbit_eV": null}, "ground_state": {"method": "r²SCAN", "program": "dft", "energy_above_hull_meV_per_atom": 86, "band_gap_eV": 0.67, "band_gap_with_spin_orbit_eV": 0.44, "magnetic_order": "antiferromagnetic", "kind_of_order_is_decided_in_this_method": false}, "notes_on_the_results": {"notes": ["The remaining notes are on the crystal's structure and ground state.", "The crystal's relaxation began in space group R-3m with 18 atoms in the primitive cell, and didn't keep that symmetry.", "The magnetic order is undecided, since a last start reached a state below the one that is given, and no other orders were tried there.", "Relaxed from the opposed order's symmetrised structure and larger moments, the crystal reaches a state with parallel spins that lies 0.2 meV per magnetic atom below the state that is given, with a gap of about 0.7 eV. So it would distort, and the values are the undistorted crystal's."]}, "run_times": {"this_property": ["HSE06 single point with band energies, 2 runs (36 atoms, 12 k-points, bands at 7 k-points, spin-polarised): 6.9 to 17 min each on 32 vCPUs.", "PBEsol+U single point, 2 runs (36 atoms, 4 k-points, spin-polarised): 59 to 90 s each on 4 vCPUs (Intel Xeon).", "PBEsol+U search for the lowest filling of the orbitals (36 atoms, 4 k-points, spin-polarised, light settings): 6.0 min on 4 vCPUs (Intel Xeon).", "Together these used 13 vCPU-hours."]}}